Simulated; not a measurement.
{"formula": "Ti2Ni9Ge", "space_group": "P4/mmm", "property": "plasma frequency and Fermi velocity", "method": {"name": "r²SCAN", "program": "The DFT code and BoltzTraP2 26.3.1", "known_error": "In our tests on 28 metals, its plasma frequencies missed the measured ones by 13% in the median and were mostly too high, most of all in the magnets Fe and FeSn, at 1.7 and 2.6 times the measured."}, "notes": ["BoltzTraP2 interpolated the bands from 945 irreducible k-points. The sums over the Fermi surface are at 300 K, without spin–orbit coupling. The plasma frequency is Drude's, unscreened. All electrons are taken to have one mean free path λ, which isn't calculated. Correlations that make electrons heavier are left out."], "values": {"plasma_frequency_eV": 1.85, "rms_fermi_velocity_1e5_m_per_s": 2.72, "resistivity_times_mean_free_path_1e-16_ohm_m2": 42.9, "lowest_plasma_frequency_eV": 1.29, "highest_plasma_frequency_eV": 2.08, "resistivity_times_mean_free_path_along_best_axis_1e-16_ohm_m2": 33.9, "resistivity_times_mean_free_path_along_worst_axis_1e-16_ohm_m2": 91.8}, "structure": {"cell": {"a": 3.563, "c": 10.64}, "sites": [["Ti", "2g", 0, 0, 0.3322], ["Ni", "1c", 0.5, 0.5, 0], ["Ni", "2e", 0, 0.5, 0.5], ["Ni", "2h", 0.5, 0.5, 0.3312], ["Ni", "4i", 0, 0.5, 0.1645], ["Ge", "1a", 0, 0, 0]], "relaxed_in": "r²SCAN", "starting_structure": "a calculated one from the Alexandria database"}, "ground_state": {"method": "r²SCAN", "program": "dft", "energy_above_hull_meV_per_atom": 2, "magnetic_order": "none"}, "notes_on_the_results": {"notes": ["The plasma frequency is 2.08 eV in the ab plane and 1.29 along c, with a root mean square of 1.85. On their own k-mesh, these sums have 0.20 states per eV and atom at the Fermi level.", "The resistivity times λ is 33.9 × 10⁻¹⁶ Ω m² in the ab plane and 91.8 along c, with a harmonic mean of 42.9."]}, "run_times": {"this_property": ["r²SCAN single point with band energies (12 atoms, 324 k-points, bands at 60 k-points): 18 s on 4 vCPUs (AMD EPYC).", "r²SCAN single point with band energies, 7 runs (12 atoms, 324 k-points): from 11 s (bands at 164 k-points) to 24 s (bands at 320 k-points) on 16 vCPUs (AMD EPYC), summing to 2.0 min.", "BoltzTraP2, band interpolation and Boltzmann transport, 4 runs (12 atoms): from 3 s (8 bands, 60 irreducible k-points) to 7 s (9 bands, 945 irreducible k-points) on 4 vCPUs (AMD EPYC), summing to 18 s.", "Together these used 34 vCPU-minutes."]}}